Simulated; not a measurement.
{"formula": "Sr4Pt3Bi8", "space_group": "P-4m2", "property": "relaxed structure and formation energy", "method": {"name": "r²SCAN+rVV10", "program": "dft"}, "notes": ["A learned potential took the relaxation's first steps, and DFT finished it. No distortion of lower symmetry was looked for, except any that an order of spins or orbitals brings, so the crystal may be unstable against one.", "The values with spin–orbit coupling rest on a further run, with no atom moved. All the others leave it out. In our tests on four compounds of Pb, formation energies lay 0.12 eV per atom below measured enthalpies on average without the coupling, and 0.03 below with it.", "The hull is built from a list of measured and predicted phases of these elements, in the same method. Most of those were relaxed by a learned potential and then loosely by DFT, which in a few left the potential's cell as it was.", "In our tests the cohesive energies of 22 transition metals missed by 0.4 eV per atom on average, and a compound carries its elements' errors in proportion.", "Without spin–orbit coupling, which lowers free atoms of Tl, Pb, Bi and Po, the cohesive energy is too high.", "The states at the Fermi level are averaged over about 0.1 eV.", "A label such as Sr1 counts that element's sites, in the structure's order.", "The formation energy is relative to fcc Sr (ferromagnetic in r²SCAN+rVV10, unlike the real metal; the moments lower that metal by about 8 meV per Sr atom), fcc Pt and rhombohedral Bi.", "Our list of phases has no other structure of this formula, so none was compared."], "values": {"formation_energy_eV_per_atom": -0.615, "energy_above_hull_meV_per_atom": 82, "cohesive_energy_eV_per_atom": 3.72, "band_gap_eV": 0.0, "states_at_fermi_level_per_eV_per_atom": 0.53, "unenhanced_sommerfeld_coefficient_mJ_per_K2_per_mol_of_atoms": 1.25, "density_g_per_cm3": 9.68, "volume_Å3_per_atom": 29.81, "magnetic_order": "none", "formation_energy_with_spin_orbit_eV_per_atom": -0.586, "band_gap_with_spin_orbit_eV": 0.0, "states_at_fermi_level_with_spin_orbit_per_eV_per_atom": 0.53, "dimensions_of_bonding": 3, "is_polar": false, "nearest_neighbours_Å": {"Pt–Bi": 2.69, "Bi–Bi": 3.32, "Sr–Pt": 3.35}, "neighbours": {"Sr1": "4 Pt at 3.38 Å and 8 Bi (4 at 3.45, 2 at 3.52 and 2 at 3.54 Å) [1 more Bi at 3.91 Å]", "Sr2": "2 Pt at 3.35 Å and 9 Bi at 3.49 to 3.70 Å", "Pt1 and Pt2": "4 Bi at 2.77 Å, 4 Pt at 3.32 Å and 4 Sr at 3.38 Å", "Pt3": "4 Bi at 2.69 Å and 4 Sr at 3.35 Å", "Bi1 and Bi2": "4 Bi at 3.32 Å and 4 Sr at 3.52 to 3.58 Å", "Bi3": "2 Pt at 2.69 Å (122° apart) and 5 Sr (4 at 3.49 and 1 at 3.70 Å)", "Bi4": "4 Pt at 2.77 Å and 4 Sr at 3.45 Å [1 more Sr at 3.91 Å]"}, "lowest_mixture_of_other_formulas": [{"formula": "Sr2Bi3", "space_group": "Pnna", "share_of_atoms": 0.4, "formation_energy_eV_per_atom": -0.855, "structure_is_from": "the Materials Project"}, {"formula": "SrPtBi", "space_group": "Pnma", "share_of_atoms": 0.32, "formation_energy_eV_per_atom": -0.868, "structure_is_from": "Alexandria"}, {"formula": "PtBi2", "space_group": "Pbca", "share_of_atoms": 0.28, "formation_energy_eV_per_atom": -0.274, "structure_is_from": "the Materials Project"}], "energy_above_that_mixture_meV_per_atom": 82}, "structure": {"cell": {"a": 4.695, "c": 20.287}, "sites": [["Sr", "2g", 0, 0.5, 0.1198], ["Sr", "2g", 0, 0.5, 0.6176], ["Pt", "1a", 0, 0, 0], ["Pt", "1b", 0.5, 0.5, 0], ["Pt", "1c", 0.5, 0.5, 0.5], ["Bi", "2e", 0, 0, 0.2493], ["Bi", "2f", 0.5, 0.5, 0.2501], ["Bi", "2g", 0, 0.5, 0.4353], ["Bi", "2g", 0, 0.5, 0.9272]], "relaxed_in": "r²SCAN+rVV10", "before_relaxation": {"source": "a calculated one from the Alexandria database", "space_group": "P-4m2", "cell": {"a": 4.806, "c": 19.846}, "sites": [["Sr", "2g", 0, 0.5, 0.1189], ["Sr", "2g", 0, 0.5, 0.6155], ["Pt", "1a", 0, 0, 0], ["Pt", "1b", 0.5, 0.5, 0], ["Pt", "1c", 0.5, 0.5, 0.5], ["Bi", "2e", 0, 0, 0.2518], ["Bi", "2f", 0.5, 0.5, 0.2509], ["Bi", "2g", 0, 0.5, 0.4308], ["Bi", "2g", 0, 0.5, 0.9246]]}}, "notes_on_the_results": {"notes": ["No lower state came from starting with parallel or opposed spins."], "on_the_method": {"known_error": "On compounds with a large volume per atom in our tests, it missed measured formation enthalpies by 0.06 eV per atom and volumes by 1.7% on average. Its competing phases and elements may have used any of our builds. Put on one zero, their energies agreed within 0.13 meV per atom in nine of ten, but about one magnetic run in fifty ended in another state."}}, "run_times": {"relaxation_and_ground_state": ["The learned potential PET-MAD, first guess at the structure, which DFT may not use (15 atoms): 15 s on 4 vCPUs (Intel Xeon).", "r²SCAN+rVV10 single point, 2 runs (15 atoms): 33 s (72 k-points, light settings) and 50 s (32 k-points, spin-polarised) on 4 vCPUs (Intel Xeon).", "r²SCAN+rVV10 single point, 7 runs: from 12 s (15 atoms, 72 k-points, spin-polarised, light settings) to 51 s (30 atoms, 36 k-points, spin-polarised, light settings) on 16 vCPUs, summing to 3.0 min.", "r²SCAN+rVV10 relaxation, 2 runs (15 atoms): 32 s (98 k-points, 6 steps) and 55 s (256 k-points, 5 steps) on 16 vCPUs (Intel Xeon).", "r²SCAN+rVV10 single point with band energies (15 atoms, 98 k-points, bands at 75 k-points): 23 s on 16 vCPUs (AMD EPYC).", "r²SCAN+rVV10 single point with density of states (15 atoms, 36 k-points, 288-point k-mesh for the density of states): 14 s on 16 vCPUs (Intel Xeon).", "r²SCAN+rVV10+SOC single point with density of states (15 atoms, 36 k-points, 288-point k-mesh for the density of states): 1.7 min on 16 vCPUs (Intel Xeon).", "Together these used 1.9 vCPU-hours."]}}